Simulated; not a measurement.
{"formula": "Pd2P2O7", "space_group": "C2/c", "property": "band gap", "method": {"name": "HSE06, without phonons or spin–orbit coupling, but for the values that name the coupling", "program": "dft", "known_error": "We have no test on such crystals, and in our tests on nine compounds of Pd, Pt or Ir without moments, none an oxide, fluoride or chloride, HSE06 missed the measured gap by 0.3 eV on average, either way."}, "notes": ["If this gap lies between the filled and the empty d levels of Pd, excitations within that shell can absorb light far below it.", "HSE06's band edges were sought on its k-mesh, at points where the ground state's bands lie at or near their edges, and where its own levels pointed to a narrower gap. So a place that symmetry doesn't fix is usually taken from those bands, and is only rough.", "Coordinates of k are in the reciprocal axes of the conventional cell."], "caution": "The crystal's structure or ground state is in some doubt; see the notes after the results.", "values": {"band_gap_eV": 2.87, "gap_type": "indirect", "valence_top_at": "near k = (1, 0.34, 0)", "conduction_bottom_at": "near k = (0.54, 0, −0.33)", "least_direct_gap_eV": 2.96, "least_direct_gap_at": "near k = (0.61, 0, −0.3)", "band_gap_with_spin_orbit_eV": 2.84}, "structure": {"cell": {"a": 13.194, "b": 5.317, "c": 8.019, "beta": 97.72}, "sites": [["Pd", "4a", 0, 0, 0], ["Pd", "4c", 0.25, 0.25, 0], ["P", "8f", 0.1094, 0.3759, 0.2684], ["O", "4e", 0, 0.5138, 0.25], ["O", "8f", 0.1115, 0.2513, 0.0915], ["O", "8f", 0.1128, 0.1889, 0.4108], ["O", "8f", 0.1902, 0.4237, 0.788]], "relaxed_in": "r²SCAN", "starting_structure": "a calculated one from the Materials Project"}, "ground_state": {"method": "r²SCAN", "program": "dft", "energy_above_hull_meV_per_atom": 0, "band_gap_eV": 1.17, "magnetic_order": "none"}, "notes_on_the_results": {"notes": ["The gap with spin–orbit coupling is HSE06's, less the 0.03 eV that the coupling takes from the gap in r²SCAN on this structure.", "The remaining notes are on the crystal's structure and ground state.", "Learned potentials relaxed some other structures of this formula and put them higher, and DFT didn't calculate them, so one may still be lower."]}, "run_times": {"this_property": ["HSE06 single point with band energies (22 atoms, 75 k-points, bands at 5 k-points): 4.2 min on 16 vCPUs (AMD EPYC).", "r²SCAN+SOC single point with band energies (22 atoms, 36 k-points, with a search for the band edges): 9.8 min on 16 vCPUs (Intel Xeon).", "Together these used 3.8 vCPU-hours.", "Of these, the runs added for a study of the band edges with spin–orbit coupling used 2.6 vCPU-hours."]}}